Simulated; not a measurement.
{"formula": "La3Rh2Au2Ge4", "space_group": "Immm", "property": "orbital make-up of the electronic states", "method": {"name": "r²SCAN, with Löwdin's projections of the states", "program": "our DFT code", "known_error": "In our tests on 61 crystals, our DFT code and VASP agreed within 0.05 eV on a centre and 1 point on a share nine times in ten, but another choice of orbitals often changes a share by 10 to 60% of itself, and typically moves a centre by 0.1 eV, or by 0.3 for an early metal's d and 0.7 for a metal's p."}, "notes": ["Our DFT code projects the states on free atoms' orbitals, made orthogonal by Löwdin's method, and our own script averages over energy, so counts and shares are approximate.", "A shell's centre is the mean energy of the middle 80% of its filled states, over all its element's atoms, and its marks are the means around their 10% and 90% points. Its count includes its share of the bonds, so a formally empty shell has one too.", "Energies are from the Fermi level, and states are counted down to −12 eV, or −17 for La 5d, Ge 4s and Ge 4p. A shell may have gaps between its marks, so its centre is a mean and needn't be a level. Weight in a distant band can pull a mark far out, and the centre too.", "Densities of states are of both spins, and are converged to about 5%, except beside narrow peaks and in dips. Those at the Fermi level are averaged over about 0.1 eV, so beside a steep edge they take in its tail.", "The rest of the states lies in shells that aren't named, such as most elements' outer s, or in no orbital, as between the atoms. Most metals' empty p shells aren't projected on, so their neighbours' counts and shares take in part of that weight.", "The d shell of La is wide enough to take in part of the neighbours' states, so its weight in the filled states and at the Fermi level can be too high.", "The f shell of La is empty in the free atom, so its count is mixed in from other states, and its weight in the filled states and at the Fermi level depends much on the projection.", "These states are calculated without spin–orbit coupling, which would split Au 5d."], "values": {"filled_shells": {"La 5d": {"electrons_per_atom": 2.1, "centre_eV": -2.55, "lower_mark_eV": -7.6, "upper_mark_eV": -0.3}, "La 4f": {"electrons_per_atom": 0.2, "centre_eV": -2.03, "lower_mark_eV": -5.7, "upper_mark_eV": -0.2}, "Rh 4d": {"electrons_per_atom": 8.3, "centre_eV": -2.95, "lower_mark_eV": -4.8, "upper_mark_eV": -1.5}, "Au 5d": {"electrons_per_atom": 9.5, "centre_eV": -5.35, "lower_mark_eV": -6.2, "upper_mark_eV": -4.1}, "Ge 4s": {"electrons_per_atom": 1.4, "centre_eV": -9.03, "lower_mark_eV": -10.3, "upper_mark_eV": -3.6}, "Ge 4p": {"electrons_per_atom": 2.9, "centre_eV": -3.09, "lower_mark_eV": -5.9, "upper_mark_eV": -0.7}}, "states_at_the_fermi_level_per_eV_per_atom": 0.55, "mean_states_per_eV_per_atom_in_ranges_from_the_fermi_level": {"−1.5 to 0 eV": 0.51, "−0.3 to 0 eV": 0.54, "0 to 0.3 eV": 0.55, "0 to 1.5 eV": 0.52}, "shares_at_the_fermi_level_percent": {"La 5d": 42, "Ge 4p": 22, "Rh 4d": 16, "La 4f": 5, "Au 5d": 3, "Ge 4s": 3, "the rest": 9}, "states_at_the_fermi_level_per_eV_per_atom_of_its_element": {"La 5d": 0.84, "La 4f": 0.093, "Rh 4d": 0.48, "Au 5d": 0.085, "Ge 4s": 0.041, "Ge 4p": 0.34}}, "structure": {"cell": {"a": 4.218, "b": 4.329, "c": 25.827}, "sites": [["La", "2a", 0, 0, 0], ["La", "4j", 0.5, 0, 0.3497], ["Rh", "4i", 0, 0, 0.2499], ["Au", "4j", 0.5, 0, 0.0993], ["Ge", "4i", 0, 0, 0.4512], ["Ge", "4j", 0.5, 0, 0.2001]], "relaxed_in": "r²SCAN", "starting_structure": "a calculated one from the Open Quantum Materials Database"}, "ground_state": {"method": "r²SCAN", "program": "our DFT code", "energy_above_hull_meV_per_atom": 16, "magnetic_order": "none"}, "notes_on_the_results": {"notes": ["Within 1.5 eV of the Fermi level the density of states, per eV and atom and averaged over about 0.1 eV, is highest (0.85) at +0.40 eV. It stays above half of that from −0.58 to +0.78 eV. Within 1.5 eV of the Fermi level it is lowest (0.33) at +1.00 eV."]}, "run_times": {"this_property": ["Our DFT code, r²SCAN single point with density of states (11 atoms, 9×9×9 k-mesh, 16×16×16 k-mesh for the density of states): 82 s on 16 vCPUs (AMD EPYC)."]}}